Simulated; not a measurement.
{"formula": "Sc2SnP", "space_group": "Cmcm", "property": "Bader charges", "method": {"name": "r²SCAN, with Bader's analysis of the density", "program": "our DFT code", "known_error": "In our tests on over 100 crystals, our DFT code's and VASP's mean charges of an element differed by 0.01 e in the median, and by about 0.3 e at most, in perchlorates, where our DFT code's match a calculation with all the electrons."}, "notes": ["Sites are numbered by element in the order of the structure's list, and are given only where an element's atoms differ by 0.05 e or more.", "A Bader charge is not an oxidation state: in a salt it's usually smaller, and in an alloy it also counts how the atoms share the space.", "Our own script averages the atoms' charges, and gives any maximum of the density on a bond between two like atoms of a non-metal or metalloid to those atoms.", "Electrons between the atoms, as in an electride, count as an atom's unless the density has a maximum there.", "The values leave out spin–orbit coupling."], "caution": "The crystal's structure or ground state is in some doubt; see the notes after the results.", "values": {"mean_charges_e": {"Sc": 1.58, "Sn": -1.31, "P": -1.85}, "charges_of_unlike_sites_e": {"Sc1": 1.47, "Sc2": 1.69}, "mean_basin_volumes_Å3": {"Sc": 11.9, "Sn": 31.4, "P": 30.7}}, "structure": {"cell": {"a": 4.021, "b": 21.496, "c": 3.972}, "sites": [["Sc", "4c", 0, 0.0706, 0.25], ["Sc", "4c", 0, 0.308, 0.25], ["Sn", "4c", 0, 0.45, 0.25], ["P", "4c", 0, 0.1891, 0.25]], "relaxed_in": "r²SCAN", "starting_structure": "a guess, made by putting other elements into a known structure and scaling its cell"}, "ground_state": {"method": "r²SCAN", "program": "our DFT code", "energy_above_hull_meV_per_atom": 77, "magnetic_order": "none"}, "notes_on_the_results": {"notes": ["The remaining notes are on the crystal's structure and ground state.", "Another structure of this formula, one from Alexandria in space group R-3m, lies 46 meV per atom below the crystal."]}, "run_times": {"this_property": ["Our DFT code, r²SCAN single point with Bader charges (8 atoms, 528 k-points): 49 s on 4 vCPUs (Intel Xeon)."]}}